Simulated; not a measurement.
{"step": "CH3NH* → CH2NH* + H*", "face": "MnP-type RhSi(011)", "about": "Part of a network of reactions for the thermal atomic layer deposition of RhSi on itself. The slab was cut from the crystal at rev-vdW-DF2's lattice (a = 5.570, b = 3.107, c = 6.393 Å), and is 7.0 Å thick, with its lowest 50% of atoms held and Si outermost. In rev-vdW-DF2 it had the lowest surface energy of 38 endings of 9 low-index faces that aren't polar, each in its smallest cell, at chemical potentials midway between those of the film's equilibria with its two neighbouring solids. In rev-vdW-DF2's tests of this slab with Cl, CO and an adatom, a finer k-mesh than the energies' moved an energy of adsorption by up to 0.02 eV (1.2%), and more held layers by 0.05 eV (3.8%), where the percentages are of those energies' mean size. The film is taken to be this form of the crystal, though it may grow in another, or be amorphous.", "method": "Plane-wave PAW DFT in our DFT code. rev-vdW-DF2 made the structures and vibrations, from starts that learned potentials proposed, and r²SCAN+rVV10, optB88-vdW and RPBE are single points on those structures. optB88-vdW is close kin to rev-vdW-DF2, so their agreement shows little, and RPBE has no dispersion, so it binds large fragments too weakly. A star marks what is adsorbed. Each fragment is alone in its cell on a clean face, where a film that grows is crowded and rough. Energies are electronic, with no zero-point energy unless they say so. The slab is Rh48Si48, with its lowest 48 atoms held, in a cell of 1.58 nm² by 25 Å, with a dipole correction. Its k-mesh is 2×2 shifted for structures and 2×2 shifted for energies, which are extrapolated from a Gaussian smearing of 0.2 eV. Each energy had a search for lower electronic states. rev-vdW-DF2's also tested for a magnet, and the other methods have spin only where it found one. Wavenumbers are with the slab held still, so by the reduced mass the stretch of a bond to one of its atoms is too low, by up to about half where that atom is much the lighter. Reactants and products are each at their lowest found, and apart, from runs that aren't among those timed here. Atoms count as bonded within 1.22 times the sum of their covalent radii plus 0.1 Å, and hollows of different stacking aren't told apart.", "search": "The learned potential PET-MAD began 18 scans and 40 guesses with the bonds half made, and refined the lowest, which it also tried at 24 other places. Another learned potential climbed from 32 copies of the lowest tops. DFT tried 4 of the lowest paths, and a lower one may exist. Moves between sites and conformers are taken to be faster than the step. One calculator jumped between all these structures, which is the likely cause of any warning on its trajectory's energy.", "known_errors": ["Against 15 barriers of small molecules on Ru, Rh, Ir and NiAl, derived from measurements (three are those of functionals that match molecular beams, one of them RPBE), the mean absolute error was 0.41 eV (46% of the mean size) in rev-vdW-DF2, 0.50 (55%) in r²SCAN+rVV10, 0.35 (39%) in optB88-vdW and 0.16 (18%) in RPBE. On average rev-vdW-DF2 put the 7 from the gas 0.56 eV (77%) too low, the 5 splittings on the surface 0.29 eV (31%) too low and the 3 recombinations 0.28 eV (22%) too high. In rev-vdW-DF2, 29 differences between them of over 0.2 eV (0.87 on average) were 58% off, and 86% had the right sign. So rev-vdW-DF2 missed our pass mark (0.2 eV and 25%, with differences under 50% off and 85% right in sign). RPBE met it. Trends between faces are barely tested. No measured case had a halogen, a precursor or a large ligand, or was on Mo or a silicide.", "A random 162 steps were searched again on PET-MAD alone, about three times as hard and from another seed. In rev-vdW-DF2 its top was over 0.1 eV lower (about 14% of a typical barrier) in 24, and that much higher in 11. Only 10 of the lower ones were converged saddles that lead to the products, and those were at most 0.5 eV lower.", "As a test of the program alone, VASP made r²SCAN+rVV10 single points on the same structures for 1099 steps of smaller fragments without spin. Its barriers differed from our DFT code's by a mean 0.004 eV (0.6% of their mean size), and by at most 0.03."], "outcome": "The top is a saddle that was converged on DFT's forces, with a negative curvature along its mode. DFT relaxations from its two sides gave the structures before and after it. Those could stop at 0.05 eV/Å, so either may be a shelf and no true minimum.", "top_above_the_reactants_eV": {"rev-vdW-DF2": 0.89, "r²SCAN+rVV10": 0.94, "optB88-vdW": 0.91, "RPBE": 1.02, "range": "0.13 eV, 14% of their mean size (0.05 eV without RPBE)"}, "reaction_energy_eV": {"rev-vdW-DF2": 0.65, "r²SCAN+rVV10": 0.64, "optB88-vdW": 0.67, "RPBE": 0.88, "range": "0.24 eV, 34% of their mean size (0.03 eV without RPBE)", "signs": "agree"}, "rates": {"about": "By transition-state theory, at kT/h over the highest in free energy of the top and the two sides, with no tunnelling, diffusion or count of equivalent paths. Where two fragments meet, a constant is per site, and is to be multiplied by both coverages. The adsorbate's atoms vibrate harmonically on a rigid slab, with imaginary modes and those under 50 cm⁻¹ raised to that, which understates the entropy of what is loosely bound.", "°C": [200, 300, 400], "forward": {"rev-vdW-DF2_zero_point_change_to_the_top_eV": -0.13, "rev-vdW-DF2_prefactor_over_the_top_at_300_°C_per_s": "5.9e+11", "log10_rate_constant_per_s": {"rev-vdW-DF2": [3.7, 5.1, 6.1], "r²SCAN+rVV10": [3.2, 4.7, 5.7], "optB88-vdW": [3.4, 4.9, 5.9], "RPBE": [2.3, 4.0, 5.1], "range": [1.4, 1.1, 1.0], "range_without_RPBE": [0.5, 0.4, 0.4]}}, "backward": {"rev-vdW-DF2_zero_point_change_to_the_top_eV": -0.04, "rev-vdW-DF2_prefactor_over_the_top_at_300_°C_per_s": "2.3e+13", "log10_rate_constant_per_s": {"rev-vdW-DF2": [11.2, 11.6, 11.9], "r²SCAN+rVV10": [10.5, 11.1, 11.5], "optB88-vdW": [11.2, 11.6, 11.9], "RPBE": [12.2, 12.5, 12.7], "range": [1.7, 1.4, 1.2], "range_without_RPBE": [0.7, 0.5, 0.4]}}}, "in_rev-vdW-DF2": {"apart": {"CH3NH*": "N to 1 Si", "CH2NH*": "C to 1 Si; N to 1 Rh and 1 Si", "H*": "H to 1 Si"}, "along_the_path": {"before": {"eV_against_the_top_on_the_structures_mesh": -0.88, "parting_C1–H2_Å": 1.1, "bonded": "N to 1 Si"}, "top": {"eV_against_the_top_on_the_structures_mesh": 0.0, "parting_C1–H2_Å": 1.77, "bonded": "H to 1 Si; N to 1 Si"}, "after": {"eV_against_the_top_on_the_structures_mesh": -0.15, "parting_C1–H2_Å": 3.28, "bonded": "H to 1 Si; N to 1 Si"}}, "at_the_top": {"bonds_to_the_slab_Å": {"H2–Si(s)": [1.62], "N5–Si(s)": [1.85]}, "own_bonds_Å": {"C1–H3": 1.09, "C1–H4": 1.09, "C1–N5": 1.33, "N5–H6": 1.02}, "bader_charge_e": -0.78, "bader_charges_e": {"C1": 0.54, "H2": -0.47, "H3": 0.07, "H4": 0.08, "N5": -1.4, "H6": 0.39}, "work_function_eV": {"clean": 4.84, "with_it": 4.32}, "largest_move_of_a_slab_atom_Å": 0.23, "wavenumbers_cm-1": "491i 88 200 267 345 465 554 726 885 990 1074 1290 1361 1439 1511 3029 3139 3398", "structure_Å": "C1 0.00 0.00 2.55; H2 0.74 1.38 1.73; H3 0.49 0.23 3.50; H4 -0.96 0.47 2.33; N5 0.31 -1.11 1.90; H6 1.16 -1.59 2.21; Si(s) 1.08 1.76 0.19; Si(s) -0.19 -1.45 0.16"}}, "run_times": ["a search for a fragment's poses with the learned potential PET-MAD (102 atoms): 271 s on 16 vCPUs (Intel Xeon).", "a search for a step's saddles with the learned potential PET-MAD (102 atoms): 528 s on 16 vCPUs (AMD EPYC).", "rev-vdW-DF2 search for a saddle and its ends in our DFT code, with the learned potential PET-MAD choosing the steps, 2 runs (102 atoms): 613 to 885 s each on 16 vCPUs (AMD EPYC).", "rev-vdW-DF2 relaxation of a slab in our DFT code (96 atoms): 34 s on 16 vCPUs (AMD EPYC).", "rev-vdW-DF2 single point on a slab in our DFT code, with a search for lower electronic states, 3 runs (96 to 102 atoms): 30 to 652 s each on 16 vCPUs (AMD EPYC, Intel Xeon).", "r²SCAN+rVV10 single point on a slab in our DFT code, with a search for lower electronic states, 2 runs (96 to 102 atoms): 138 to 156 s each on 16 vCPUs (AMD EPYC).", "optB88-vdW single point on a slab in our DFT code, with a search for lower electronic states, 2 runs (96 to 102 atoms): 26 to 36 s each on 16 vCPUs (AMD EPYC).", "RPBE single point on a slab in our DFT code, with a search for lower electronic states, 2 runs (96 to 102 atoms): 19 to 28 s each on 16 vCPUs (AMD EPYC).", "searches for saddles and their ends with a learned potential, and not DFT (102 atoms): 29 s on one shared H100.", "rev-vdW-DF2 force constants of an adsorbate by finite differences in our DFT code (102 atoms): 653 s on 16 vCPUs (AMD EPYC)."]}